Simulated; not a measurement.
{"formula": "TlI", "space_group": "Pm-3m", "property": "the optical frequencies, with the atoms that move in each", "method": {"name": "lattice dynamics at Γ, starting from the crystal as relaxed in SCAN", "program": "VASP 6.6.1", "run_in": "SCAN", "as_run": ["VASP calculated the vibrations at Γ from displacements in SCAN, for the relaxed crystal."], "in_general": "The harmonic frequencies at the zone centre of the primitive cell are calculated in the ground state's own method and magnetic order, for a metal or an insulator. They leave out the longitudinal shift, anharmonicity and the rest of the zone, so they can't show that a crystal is stable. Against 15 or more crystals' measurements, r²SCAN's and HSE06's highest frequency was typically 2 or 3% off, more if soft. Our DFT code gives the force constants, or VASP the forces on displaced atoms, from which our own scripts take them. The scripts impose the crystal's symmetry and the acoustic sum rule, and find the modes."}, "notes": ["VASP calculated the vibrations at Γ from displacements in SCAN, for the relaxed crystal."], "values": {"lowest_optical_vibration_at_Γ_in_cm⁻¹": 22, "highest_vibration_at_Γ_without_the_longitudinal_shift_in_cm⁻¹": 22}, "structure": {"cell": {"a": 4.226}, "sites": [["Tl", "1a", 0, 0, 0], ["I", "1b", 0.5, 0.5, 0.5]], "relaxed_in": "SCAN", "starting_structure": "a calculated one from the Materials Project"}, "notes_on_the_results": {"notes": ["Optical vibrations at Γ in cm⁻¹: 22 (×3). Its kinetic energy is 62% I and 38% Tl. In a polar crystal these are the transverse frequencies.", "Each element's frequency in cm⁻¹, if one of its atoms moved in every primitive cell, all in step, with the other atoms held, as a root mean square over sites and directions: Tl 13 and I 17. The root mean square of all the frequencies at Γ, with the three acoustic ones as zero, is 15 cm⁻¹."]}, "run_times": {"this_calculation": ["VASP, SCAN forces in one displaced cell for Γ phonons, 4 runs (2 atoms, 256 k-points): 25 to 33 s each on 16 vCPUs (AMD EPYC), summing to 1.9 min."]}}